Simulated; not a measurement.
{"formula": "TaVP", "space_group": "Pnma", "property": "relaxed structure and formation energy", "method": {"name": "r²SCAN", "program": "dft", "known_error": "On compounds other than oxides and halides in our tests, it missed measured formation enthalpies by 0.06 eV per atom and volumes by 1.6% on average. Its competing phases and elements may have used any of our builds. Put on one zero, their energies agreed within 0.13 meV per atom in nine of ten, but about one magnetic run in fifty ended in another state."}, "notes": ["A learned potential took the relaxation's first steps, and DFT finished it. No distortion of lower symmetry was looked for, except any that an order of spins or orbitals brings, so the crystal may be unstable against one.", "The values with spin–orbit coupling rest on a further run, with no atom moved. All the others leave it out.", "The hull is built from a list of measured and predicted phases of these elements, in the same method. Most of those were relaxed by a learned potential and then loosely by DFT, which in a few left the potential's cell as it was.", "In our tests the cohesive energies of 22 transition metals missed by 0.4 eV per atom on average, and a compound carries its elements' errors in proportion.", "The states at the Fermi level are averaged over about 0.1 eV.", "The formation energy is relative to bcc Ta, bcc V and black P (measured enthalpies usually start from red P or else from white P, which lies higher).", "Our list of phases has no other structure of this formula, so none was compared.", "The relaxed crystal is itself among the listed phases, one from the Materials Project."], "values": {"formation_energy_eV_per_atom": -0.913, "energy_above_hull_meV_per_atom": 0, "cohesive_energy_eV_per_atom": 6.25, "band_gap_eV": 0.0, "states_at_fermi_level_per_eV_per_atom": 0.57, "unenhanced_sommerfeld_coefficient_mJ_per_K2_per_mol_of_atoms": 1.35, "density_g_per_cm3": 10.55, "volume_Å3_per_atom": 13.79, "magnetic_order": "none", "formation_energy_with_spin_orbit_eV_per_atom": -0.911, "band_gap_with_spin_orbit_eV": 0.0, "states_at_fermi_level_with_spin_orbit_per_eV_per_atom": 0.58, "dimensions_of_bonding": 3, "is_polar": false, "nearest_neighbours_Å": {"V–P": 2.36, "Ta–P": 2.56}, "neighbours": {"Ta": "5 P (2 at 2.56, 2 at 2.58 and 1 at 2.75 Å), 6 V at 2.80 to 3.08 Å and 6 Ta (2 at 3.11, 2 at 3.39 and 2 at 3.43 Å)", "V": "4 P (2 at 2.36, 1 at 2.44 and 1 at 2.48 Å), 2 V at 2.59 Å and 6 Ta at 2.80 to 3.08 Å [VP₄ tetrahedron, angles 92 to 121°]", "P": "4 V (2 at 2.36, 1 at 2.44 and 1 at 2.48 Å) and 5 Ta (2 at 2.56, 2 at 2.58 and 1 at 2.75 Å)"}, "lowest_mixture_of_other_formulas": [{"formula": "TaV2P", "space_group": "Cmcm", "share_of_atoms": 0.667, "formation_energy_eV_per_atom": -0.774, "structure_is_from": "Alexandria"}, {"formula": "TaP", "space_group": "I4_1md", "share_of_atoms": 0.333, "formation_energy_eV_per_atom": -1.028, "structure_is_from": "the Materials Project"}], "energy_above_that_mixture_meV_per_atom": -54}, "structure": {"cell": {"a": 6.378, "b": 3.386, "c": 7.662}, "sites": [["Ta", "4c", 0.0378, 0.25, 0.167], ["V", "4c", 0.1377, 0.25, 0.5577], ["P", "4c", 0.2615, 0.25, 0.8594]], "relaxed_in": "r²SCAN", "before_relaxation": {"source": "a calculated one from the Materials Project", "space_group": "Pnma", "cell": {"a": 6.389, "b": 3.384, "c": 7.673}, "sites": [["Ta", "4c", 0.0369, 0.25, 0.1665], ["V", "4c", 0.1379, 0.25, 0.5577], ["P", "4c", 0.262, 0.25, 0.8593]]}}, "notes_on_the_results": {"notes": ["Through its 5 P, Ta shares edges with 6 Ta and 6 V, and corners with 8 Ta (Ta–P–Ta 138 to 139°) and 8 V. Through its 4 P, V shares edges with 6 Ta and 2 V, and corners with 8 Ta and 8 V (V–P–V 92 to 134°).", "No lower state came from starting with parallel or opposed spins."]}, "run_times": {"relaxation_and_ground_state": ["r²SCAN single point, 12 runs: from 7 s (12 atoms, 192 k-points, light settings) to 1.9 min (24 atoms, 112 k-points, spin-polarised, light settings) on 4 vCPUs, summing to 4.8 min.", "r²SCAN relaxation (12 atoms, 240 k-points, 6 steps): 7 s on 16 vCPUs (AMD EPYC).", "r²SCAN single point with band energies (12 atoms, 270 k-points, bands at 232 k-points): 67 s on 4 vCPUs (Intel Xeon Platinum 8488C).", "r²SCAN single point with density of states (12 atoms, 162 k-points, 1,296-point k-mesh for the density of states): 14 s on 4 vCPUs (Intel Xeon 6975P-C).", "r²SCAN+SOC single point with density of states (12 atoms, 162 k-points, 1,296-point k-mesh for the density of states): 4 s on one H100 GPU.", "Together these used 27 vCPU-minutes and 4 s of an H100."]}}